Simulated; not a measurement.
{"formula": "La5Cu2Ag", "space_group": "I4/mcm", "property": "Bader charges", "method": {"name": "r²SCAN, with Bader's analysis of the density", "program": "our DFT code", "known_error": "In our tests on over 100 crystals, our DFT code's and VASP's mean charges of an element differed by 0.01 e in the median, and by about 0.3 e at most, in perchlorates, where our DFT code's match a calculation with all the electrons."}, "notes": ["A Bader charge is not an oxidation state: in a salt it's usually smaller, and in an alloy it also counts how the atoms share the space.", "Our own script averages the atoms' charges, and gives any maximum of the density on a bond between two like atoms of a non-metal or metalloid to those atoms.", "Electrons between the atoms, as in an electride, count as an atom's unless the density has a maximum there."], "caution": "The crystal's structure or ground state is in some doubt; see the notes after the results.", "values": {"mean_charges_e": {"La": 0.86, "Cu": -1.32, "Ag": -1.68}, "mean_basin_volumes_Å3": {"La": 28.9, "Cu": 25.0, "Ag": 34.7}}, "structure": {"cell": {"a": 7.551, "c": 16.088}, "sites": [["La", "4c", 0, 0, 0], ["La", "16l", 0.1623, 0.6623, 0.1458], ["Cu", "8h", 0.3812, 0.8812, 0], ["Ag", "4a", 0, 0, 0.25]], "relaxed_in": "r²SCAN", "starting_structure": "a calculated one from the Alexandria database"}, "ground_state": {"method": "r²SCAN", "program": "our DFT code", "energy_above_hull_meV_per_atom": 46, "magnetic_order": "ferromagnetic", "kind_of_order_is_decided_in_this_method": false}, "notes_on_the_results": {"notes": ["The remaining notes are on the crystal's structure and ground state.", "The magnetic order is undecided, since the lowest states are too close to rank with confidence. DFT often gives a metal weak moments that the real one lacks, so this one's may not be real."]}, "run_times": {"this_property": ["Our DFT code, r²SCAN single point with Bader charges, 2 runs (16 atoms, 200 k-points, spin-polarised): 69 s to 1.9 min each on 16 vCPUs (Intel Xeon)."]}}